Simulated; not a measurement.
{"formula": "Ag2ZnSnS4", "space_group": "I-42m", "property": "point defect", "of": {"defect": "Zn on Ag's site"}, "method": {"name": "HSE06 supercell at one k-point, with the atoms held where r²SCAN left them after a search in PBEsol, and corrected for its size", "program": "VASP 6.6.1, with our DFT code for the band gap and the permittivities, and pydefect 0.10.1 for the correction", "known_error": "This sort of defect wasn't checked systematically, but donors' levels deeper than 0.1 eV were 0.3 eV from measured ones on average, and anion vacancies' 0.5 eV."}, "notes": ["Charges from +1 to −1 were calculated, in a supercell of 48 atoms whose images lie 10.6 Å apart. There, at one mean-value k-point, away from Γ, VASP relaxed eight defect structures with PBEsol, and then, with r²SCAN, the best at each charge that the defect held. A relaxation stops, often at its first step in the second functional, once it is predicted to gain under 4 meV more in the first or 8 meV in the second, and that gain is counted. One that runs out of steps may have up to 50 meV left. The size correction (after Kumagai and Oba) uses a static permittivity of 8.8 to 10.3 by axis.", "A shallow level's depth isn't the hybrid's own, since the model takes its mass and permittivity from the study in r²SCAN.", "The remaining notes are on the crystal's structure and ground state.", "A real form can lie above another if it is made at high pressure or temperature. DFT can also misrank two forms, as r²SCAN puts rutile above anatase, and hcp Co above bcc.", "r²SCAN puts Cu's and Ag's filled d levels too high, so such a compound's gap is typically 0.6 to 1.1 eV too narrow, and can close."], "caution": "Some of these results are doubtful; see the notes after them.", "structure": {"cell": {"a": 5.482, "c": 12.202}, "sites": [["Ag", "4d", 0, 0.5, 0.25], ["Zn", "2a", 0, 0, 0], ["Sn", "2b", 0, 0, 0.5], ["S", "8i", 0.2442, 0.2442, 0.1145]], "relaxed_in": "r²SCAN", "starting_structure": "a calculated one from the Materials Project"}, "values": {"host_band_gap_eV": 1.34, "stable_charges": [1, 0], "further_charges_may_be_stable": true, "transition_levels": [{"charges": "+1/0", "above_valence_band_eV": 1.32, "below_conduction_band_eV": 0.02, "kind": "shallow donor"}]}, "ground_state": {"method": "r²SCAN", "program": "our DFT code", "energy_above_hull_meV_per_atom": 20, "magnetic_order": "none"}, "notes_on_the_results": {"notes": ["VASP then ran HSE06 on three of the defect's structures and on the perfect cell, with the atoms held. Those are the states that were stable in r²SCAN or might become so, and the hybrid hasn't tested any other charge. The valence-band top is the perfect cell's highest level, moved by r²SCAN's step from its k-point to the true top, and the gap of 1.3 eV is HSE06's by our DFT code. These values leave out spin–orbit coupling, which narrows the ground state's gap by 0.02 eV.", "As the Fermi level rises through the gap, the defect's charge goes from +1 to 0. (+1/0) is shallow: no deeper state of its electron was found, and a hydrogen-like model with a calculated band mass of 0.17 free-electron masses binds it by roughly 0.024 eV. No negative state was found to be stable in the gap (but no starting structure put a second electron into the first one's distortion).", "Counting from the valence-band top, the study from r²SCAN's energies, in the same gap, has (+1/0) at 1.31 eV. That study's energy at a charge of 0 isn't plain r²SCAN's, whose self-interaction tends to spread a carrier. The trapped electron's energy is taken from its orbital, as calculated in the same structure without that carrier. Not all of that study's levels are settled.", "At a charge of +1, it has 4 S at 2.38 Å, where Ag had 4 S at 2.55 Å.", "Places off the site weren't searched at a charge of +1, and so small an ion may lie lower at one. Only the nearest neighbours are listed, so longer bonds may be left out.", "The remaining notes are on the crystal's structure and ground state.", "The crystal lies 20 meV per atom above another structure of this formula, one from Alexandria in space group I-4."]}, "run_times": {"this_property": ["Our DFT code, HSE06 single point with band energies (8 atoms, 75 k-points, bands at 1 k-point): 33 s on 16 vCPUs (AMD EPYC).", "Our DFT code, r²SCAN single point with band energies (8 atoms, 147 k-points, bands at 4 k-points): 6 s on 4 vCPUs (AMD EPYC).", "Our DFT code, r²SCAN DFPT Γ-point phonons, permittivity and Born charges with their ground state (8 atoms, 200 k-points, 600-point k-mesh for the density and further k-points of its own for the field's response): 5.3 min on 4 vCPUs (Intel Xeon 6975P-C).", "pydefect, finite-size charge corrections, 13 runs: 2 to 3 s each on 4 vCPUs (AMD EPYC), summing to 32 s.", "Its runs, timed or not, include those on the perfect crystal, and the semilocal search for the defect's structures."]}}